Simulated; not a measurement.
{"formula": "Ti3ON3", "space_group": "I-43m", "property": "electric field gradients and quadrupole couplings", "method": {"name": "r²SCAN", "program": "dft", "known_error": "In our tests on 74 crystals, 83 quadrupole couplings of various elements lay typically 10% from the measured ones, and within 25% four times in five, though small ones can be far off."}, "notes": ["The gradients are for atoms at rest. Vzz is the tensor's principal value of largest size. A coupling is the size of eQVzz/h, for the isotope's tabulated quadrupole moment Q (Stone, IAEA, INDC(NDS)-0833, 2021)."], "caution": "Some of these results are doubtful; see the notes after them.", "values": {"sites": {"Ti": {"Vzz_1e21_V_per_m2": -3.75, "asymmetry": 0.02, "isotope": "49Ti", "quadrupole_coupling_size_MHz": 22.4, "highest_NQR_line_MHz": 4.8}, "O": {"Vzz_1e21_V_per_m2": 1.1, "asymmetry": 0.0, "isotope": "17O", "quadrupole_coupling_size_MHz": 0.684, "highest_NQR_line_MHz": 0.205}, "N": {"Vzz_1e21_V_per_m2": -1.13, "asymmetry": 0.03, "Vzz_axis": "towards a neighbouring Ti", "isotope": "14N", "quadrupole_coupling_size_MHz": 0.558, "highest_NQR_line_MHz": 0.423}}}, "structure": {"cell": {"a": 8.417}, "sites": [["Ti", "24g", 0.1215, 0.1215, 0.3714], ["O", "8c", 0.1445, 0.1445, 0.1445], ["N", "24g", 0.1233, 0.1233, 0.6137]], "relaxed_in": "r²SCAN", "starting_structure": "a calculated one from the Alexandria database"}, "ground_state": {"method": "r²SCAN", "program": "dft", "energy_above_hull_meV_per_atom": 58, "magnetic_order": "none"}, "notes_on_the_results": {"notes": ["Among the atoms of N, Vzz lies along 12 different directions.", "By Löwdin's projections, N's p orbital along the axis of Vzz holds 1.44 electrons, and the two across it 1.40 each on average. These counts move charge from anions to cations, so they compare only between sites with like neighbours, and to about 0.03 electron. In our tests an imbalance of under 0.2 electron followed the gradient poorly.", "At Ti and O, a coarser mesh of k-points may change the gradient by up to a quarter, or by 0.04 × 10²¹ V/m² where it is small.", "The remaining notes are on the crystal's structure and ground state.", "The ground state's Fermi level lies about 1.4 eV above a gap of about 0.4 eV, with 4 electrons between them for every 28 atoms."]}, "run_times": {"this_property": ["r²SCAN single point with electric field gradients (28 atoms, 7×7×7 k-mesh): 11 s on 16 vCPUs (AMD EPYC).", "r²SCAN single point with electric field gradients (28 atoms, 6×6×6 k-mesh): 23 s on 4 vCPUs (AMD EPYC).", "r²SCAN single point (28 atoms, 7×7×7 k-mesh): 15 s on 16 vCPUs (AMD EPYC).", "Together these used 8.5 vCPU-minutes."]}}